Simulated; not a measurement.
{"material": "amorphous Hf₈₉Al₁₁ oxynitride with 5% N", "family": "amorphous high-κ oxides", "design": {"base": "Hf", "second": "Al", "second_percent": 11, "third": null, "third_percent": 0, "fourth": null, "fourth_percent": 0, "nitrogen": 5}, "nominal_atomic_percent": {"Al": 3.8, "Hf": 30.72, "N": 3.27, "O": 62.21}, "method": "The learned potential PET-MAD-S 1.6 cooled 6 melts of about 100 atoms (starting temperature 4100 to 4500 K) at 90 to 290 K/ps, with its pressure corrected to DFT's, to 45% of their starting temperature, and then to 300 K in a few ps. r²SCAN+rVV10 then relaxed each glass's atoms and volume at 0 K. Springs kept the hot anions from pairing. So fast a quench leaves more disorder than a real glass has, and the composition may really crystallise or unmix. VASP then calculated the cells in r²SCAN+rVV10 at one k-point, without spin. A learned potential proposes how the ions follow a strain or a field, and directions in which it slides are pinned. That can leave one cell's modulus a fifth too high. The moduli are Voigt's averages, an upper bound. Neighbours are counted within 1.32 times the cation's usual distance to its three nearest anions, and their means are over the cations. The mean bond length averages each kind of bond's median. The formation energy is from the elements' crystals and molecules, with no correction. The electrons' responses are plain r²SCAN's. The spectrum is of independent electrons on a finer mesh, with the empty bands raised by HSE06's shift. Tauc's line is fitted where α is 30,000 to 200,000 per cm, and no gap is given where it ends well below the cells' lowest transitions. The index is at 633 nm, from ε∞ in a finite field, with that spectrum's dispersion.", "check_against_measurements": {"summary": "Against measurements on dense films and bulk glasses of oxides and oxynitrides, this method's mean error, and its root-mean-square error in a change, were: density 1% low and 5% (45 cases); Young's modulus 18% low and 21% (29 cases); index 1% high and 3% (34 cases); dielectric constant κ 3% low and 37% (76 cases); Tauc gap 13% low and 23% (31 cases, and 1 with no value). Over amorphous materials of all sorts, they were 1% high and 2% for 50 bond lengths, and 1% high and 13% for 53 coordination numbers. No formation energy or thermal conductivity was compared.", "properties": {"density": {"bar": "met", "least_change_taken_as_resolved": "12%"}, "Young's modulus": {"bar": "missed, with an error in a change of 21% (23% among films), against a bar of 11% and 64% for predicting no change", "least_change_taken_as_resolved": "26%"}, "refractive index": {"bar": "missed, with an error in a change of 4.1% among films, against a bar of 3.5% and 19% for predicting no change", "least_change_taken_as_resolved": "7%"}, "dielectric constant κ": {"bar": "missed, with an error in a change of 37% (45% among films), against a bar of 15% and 90% for predicting no change", "least_change_taken_as_resolved": "57%"}, "Tauc gap": {"bar": "missed, with an error in a change of 23%, against a bar of 9% and 39% for predicting no change", "least_change_taken_as_resolved": "26%"}, "mean bond length": {"bar": "missed, with an error in a change of 2.7% among films, against a bar of 2% and 22% for predicting no change", "least_change_taken_as_resolved": "4%"}, "mean coordination number": {"bar": "missed, with an error in a change of 13% (15% among films), against a bar of 10% and 69% for predicting no change", "least_change_taken_as_resolved": "17%"}}}, "density_g_per_cm3": {"mean": 9.013, "standard_error": 0.083, "cells": 6}, "youngs_modulus_gpa": {"mean": 165.138, "standard_error": 4.866, "cells": 6}, "refractive_index": {"mean": 2.095, "standard_error": 0.013, "cells": 4}, "static_dielectric_constant": {"mean": 18.482, "standard_error": 0.583, "cells": 4}, "tauc_gap_ev": {"mean": 4.767, "standard_error": 0.204, "cells": 4}, "mean_coordination": {"mean": 6.179, "standard_error": 0.067, "cells": 6}, "mean_bond_length_angstrom": {"mean": 2.087, "standard_error": 0.004, "cells": 6}, "formation_energy_ev_per_atom": {"mean": -3.571, "standard_error": 0.014, "cells": 6}, "neighbours": {"Al": {"N": {"number": 0.273, "median_distance_angstrom": 1.888}, "O": {"number": 4.273, "median_distance_angstrom": 1.815}}, "Hf": {"N": {"number": 0.373, "median_distance_angstrom": 2.115}, "O": {"number": 6.0, "median_distance_angstrom": 2.11}}, "N": {"Al": {"number": 0.3, "median_distance_angstrom": 1.888}, "Hf": {"number": 3.45, "median_distance_angstrom": 2.115}}, "O": {"Al": {"number": 0.252, "median_distance_angstrom": 1.815}, "Hf": {"number": 2.976, "median_distance_angstrom": 2.11}}}, "spectrum": {"note": "Near and below the gap it includes the defect states that so fast a quench leaves.", "photon_energy_ev": [3.8, 4.3, 4.8, 5.3, 5.8, 6.3, 6.8, 7.3, 7.8], "epsilon_2": [0.0, 0.0, 0.06, 0.291, 0.887, 1.685, 2.8, 3.924, 4.725]}, "notes_on_the_results": {"remarks": ["1 of the 6 melts showed Bragg peaks at first, and ended amorphous only when cooled again, faster.", "HSE06's highest filled and lowest empty levels at Γ, which may be a defect's, lie 4.53, 4.59, 5.29, 4.81 eV apart in the cells. It puts the six levels on each side of the gap 1.02 eV further apart, on average, than r²SCAN does.", "Tauc's line is fitted to the cells' mean r²SCAN spectrum of independent electrons, raised by that much, where α is 30,000 to 200,000 cm⁻¹. α first reaches 10,000 cm⁻¹ at 4.90 eV and 100,000 cm⁻¹ at 5.80 eV.", "The cells' own indices are 2.096, 2.119, 2.059, 2.105, and those cells' mean density is 9.005 g/cm³."]}, "run_times": ["melt and quench on the learned potential PET-MAD-S 1.6 (with VASP's single points, to correct its pressure), 6 runs (99 to 101 atoms): 5,565 to 7,073 s each on 4 vCPUs (AMD EPYC).", "r²SCAN+rVV10 relaxation in VASP, 6 runs (99 to 101 atoms): 239 to 657 s each on 16 vCPUs (AMD EPYC, Intel Xeon).", "r²SCAN response to a field in VASP, 4 runs (99 to 101 atoms): 808 to 1,620 s each on 16 vCPUs (AMD EPYC, Intel Xeon).", "r²SCAN+rVV10 force constants in VASP, 4 runs (99 to 101 atoms): 675 to 919 s each on 16 vCPUs (AMD EPYC).", "r²SCAN+rVV10 elastic constants in VASP, 6 runs (99 to 101 atoms): 768 to 1,362 s each on 16 vCPUs (AMD EPYC).", "HSE06 levels in VASP, 4 runs (99 to 101 atoms): 168 to 350 s each on 16 vCPUs (AMD EPYC, Intel Xeon).", "r²SCAN optical spectrum in VASP, 4 runs (99 to 101 atoms): 469 to 794 s each on 16 vCPUs (AMD EPYC)."]}